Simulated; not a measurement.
{"material": "amorphous In₀.₉Er₀.₁O₁.₅ on monolayer WS₂", "family": "amorphous insulators on monolayer channels", "design": {"channel": "WS2", "host": "In", "guest": "Er", "share": 0.1, "nitrogen": 0}, "what": "one periodic stack of amorphous In₀.₉Er₀.₁O₁.₅ and monolayer WS₂, with two interfaces", "formula": "Er5In45W12H8O79S24", "method": "A stack is periodic, with one perfect trigonal prismatic sheet of 12 formula units between the two faces of a film of the insulator. The film was melted and quenched alone by the learned potential PET-MAD, with every mass set to 25 u, and four hydrogens on each face, which extra anions balance (two H₂O in an oxide). Restraints kept it within 21 Å, the anions apart, and each hydrogen on an anion near its face. That potential, with D3's dispersion, laid the sheet on the film and set the stack's height. Then r²SCAN+rVV10 relaxed its atoms for up to about eight steps at Γ, and r²SCAN at one other k-point lined up the sheet and the film's middle by the potentials at their atoms. The insulator's edges are medians over 6 cells of the glass alone, which PET-MAD quenched and r²SCAN relaxed. They are from PBE0 with 1/ε∞ of exact exchange, in one snapshot of PET-MAD's zero-point and 300 K vibrations. The sheet is cut from the 2H crystal, as r²SCAN+rVV10 relaxes that. Its edges are the free sheet's in HSE06, each moved as spin–orbit coupling moves r²SCAN's. The code is our DFT code, but for the crystal, the spin–orbit shifts and the glass's ε∞, which are VASP's.", "check_against_measurements": {"summary": "This method failed its check, against 20 barriers for holes by photoemission on MoS₂ and WS₂ of one or more layers. A change of insulator was 1.31 eV off (root mean square), where 0.5 was allowed and predicting no change gives 1.28. The values were 1.0 eV off, and the worst, one each of TiO₂ and ZnO, 2.5 eV. Three changes of channel on silica were 0.95 eV off, against 0.57. Six conduction edges by internal photoemission were from 0.4 eV too low to 1.4 eV too high. These figures are from before hydrogen was tethered to the anions in the melt. The channel's gap, which the barrier for electrons subtracts, is unchecked, as are the density, the permittivity and the bonds.", "properties": {}}, "known_limit": "Where our DFT code holds a lanthanide's 4f shell in the core, it uses pslibrary's PAW files with an added f projector. That projector was set by agreement with VASP, so a repeat in VASP isn't wholly independent.", "caveats": ["The barriers rest on the dipoles of the film's faces, which the potential and the assumed amount of hydrogen set, and the standard errors leave that out. The potential feels no long-range field, and nothing keeps a film unpolarised. So a stack's barriers are for the film's middle, between faces whose own can differ by 2 eV. An insulator that is grown on a sheet may meet it quite differently, and its screening of the sheet's gap isn't included.", "A stack has a gap if r²SCAN gives it over 0.3 eV at its one k-point. The others are averaged in, and the mean is unsound if they are the majority.", "The learned potential treated Er as Y. DFT has Er with its 4f shell in the core, so the edges leave out any 4f levels.", "By our own rule, a cell is partly crystallised if its cations' strongest Bragg peak is over half a perfect crystal's. Glassy ones have 0.15 to 0.4 of it, and some lie between.", "The hybrid's gaps of these glasses can miss those of real films by about 2 eV either way. Silica's is 9.9 eV against a measured 8.9 (Afanas'ev and Stesmans, 2000).", "The quick quench leaves defects in some films, such as molecules of water, or silicon with under four anions."], "this_stack": {"electron_barrier_ev": -0.677, "hole_barrier_ev": 1.297, "r2scan_gap_at_one_k_point_ev": 1.172}, "mean_of_all_stacks": {"electron_barrier_ev": -0.679, "hole_barrier_ev": 1.299, "percent_with_a_gap": 100.0}, "partly_crystallised": false, "strongest_bragg_peak_of_the_cations": 0.483, "closest_pair_across_without_hydrogen": {"atoms": "S–O", "angstrom": 2.88}, "hydrogens_on_no_anion": 0, "oxygens_with_two_or_more_hydrogens": 0, "quench_ps": 15.3, "structure_from_learned_potential": {"lattice_angstrom": [[10.97, 0.0, 0.0], [-5.485, 9.5, 0.0], [0.0, 0.0, 24.695]], "sites_fractional": [["W", 0.1492, 0.6545, 0.0618], ["S", 0.8161, 0.3196, 0.9985], ["S", 0.8163, 0.3225, 0.1253], ["W", 0.316, 0.9874, 0.0619], ["S", 0.9838, 0.6547, 0.9978], ["S", 0.9819, 0.6544, 0.1244], ["W", 0.1475, 0.1525, 0.062], ["S", 0.8163, 0.8214, 0.9983], ["S", 0.8154, 0.8193, 0.1248], ["W", 0.316, 0.4882, 0.062], ["S", 0.9823, 0.1551, 0.9993], ["S", 0.9817, 0.1539, 0.1256], ["W", 0.4825, 0.8204, 0.0618], ["S", 0.1491, 0.4873, 0.9989], ["S", 0.1497, 0.4889, 0.1252], ["W", 0.4828, 0.319, 0.0614], ["S", 0.1498, 0.9875, 0.9981], ["S", 0.1489, 0.9873, 0.1247], ["W", 0.6488, 0.6543, 0.0605], ["S", 0.3155, 0.3194, 0.0005], ["S", 0.3153, 0.3202, 0.1243], ["W", 0.8158, 0.9871, 0.0623], ["S", 0.481, 0.654, 0.9978], ["S", 0.4839, 0.6541, 0.1246], ["W", 0.6495, 0.1543, 0.0622], ["S", 0.316, 0.8208, 0.9985], ["S", 0.3155, 0.8204, 0.1253], ["W", 0.8171, 0.4874, 0.0608], ["S", 0.4829, 0.1529, 0.9984], ["S", 0.4825, 0.1542, 0.1253], ["W", 0.9829, 0.821, 0.0613], ["S", 0.6494, 0.4867, 0.9973], ["S", 0.649, 0.487, 0.1224], ["W", 0.9823, 0.3211, 0.0624], ["S", 0.65, 0.9874, 0.9989], ["S", 0.649, 0.9875, 0.1255], ["In", 0.9407, 0.6875, 0.2648], ["In", 0.415, 0.6584, 0.6274], ["In", 0.483, 0.8718, 0.3938], ["O", 0.2467, 0.6459, 0.8492], ["O", 0.9274, 0.2225, 0.3397], ["In", 0.7277, 0.8767, 0.8404], ["O", 0.1001, 0.3144, 0.2418], ["O", 0.6917, 0.5651, 0.7715], ["O", 0.2949, 0.3766, 0.3479], ["O", 0.7675, 0.1975, 0.5666], ["O", 0.3277, 0.8598, 0.6889], ["In", 0.2077, 0.3339, 0.7334], ["In", 0.6243, 0.0666, 0.5042], ["O", 0.6232, 0.5476, 0.3391], ["In", 0.9219, 0.3385, 0.5061], ["In", 0.3149, 0.6753, 0.2957], ["In", 0.3512, 0.9234, 0.6056], ["In", 0.9316, 0.376, 0.2794], ["In", 0.4046, 0.5936, 0.8559], ["O", 0.4929, 0.8427, 0.4759], ["O", 0.5228, 0.7769, 0.8015], ["O", 0.5681, 0.7581, 0.6858], ["O", 0.6016, 0.3722, 0.5716], ["O", 0.7891, 0.3539, 0.7821], ["In", 0.5593, 0.9473, 0.7011], ["In", 0.6529, 0.3949, 0.7246], ["O", 0.122, 0.0859, 0.317], ["O", 0.8787, 0.6211, 0.4436], ["O", 0.8569, 0.8801, 0.6369], ["O", 0.561, 0.4978, 0.6695], ["O", 0.7464, 0.9422, 0.5253], ["In", 0.6008, 0.0416, 0.2754], ["O", 0.1325, 0.4226, 0.5351], ["Er", 0.2782, 0.6497, 0.508], ["O", 0.4167, 0.0248, 0.5315], ["O", 0.9971, 0.5505, 0.2317], ["O", 0.724, 0.5613, 0.2404], ["O", 0.1335, 0.2155, 0.4419], ["O", 0.2638, 0.2645, 0.5743], ["O", 0.4435, 0.5979, 0.5503], ["O", 0.7599, 0.6689, 0.5455], ["In", 0.9025, 0.0148, 0.3241], ["In", 0.1092, 0.3264, 0.612], ["O", 0.6736, 0.2488, 0.6784], ["O", 0.1237, 0.8727, 0.2382], ["In", 0.5532, 0.6236, 0.7437], ["O", 0.4378, 0.3548, 0.4509], ["O", 0.1571, 0.1804, 0.798], ["O", 0.0648, 0.6442, 0.751], ["In", 0.8647, 0.2769, 0.7169], ["In", 0.7455, 0.6592, 0.6286], ["Er", 0.0834, 0.6605, 0.6627], ["In", 0.7803, 0.0231, 0.6045], ["O", 0.1231, 0.5196, 0.3302], ["O", 0.9271, 0.6321, 0.8499], ["Er", 0.6676, 0.4525, 0.4873], ["In", 0.3704, 0.2767, 0.822], ["In", 0.9315, 0.9826, 0.7138], ["O", 0.0384, 0.3455, 0.7705], ["O", 0.7887, 0.0636, 0.6945], ["O", 0.0786, 0.9061, 0.7085], ["In", 0.7115, 0.5364, 0.854], ["O", 0.2599, 0.694, 0.5967], ["O", 0.301, 0.524, 0.4424], ["Er", 0.0972, 0.0195, 0.6051], ["O", 0.6407, 0.6349, 0.4439], ["O", 0.4301, 0.6186, 0.2447], ["O", 0.4227, 0.2481, 0.7422], ["In", 0.4681, 0.5391, 0.3922], ["O", 0.8657, 0.9221, 0.403], ["In", 0.6431, 0.1736, 0.8263], ["In", 0.9406, 0.0404, 0.4753], ["In", 0.8179, 0.7149, 0.3828], ["O", 0.8596, 0.8607, 0.7824], ["In", 0.623, 0.7394, 0.5075], ["O", 0.3245, 0.0935, 0.6402], ["In", 0.3037, 0.0269, 0.7257], ["O", 0.8888, 0.495, 0.5406], ["O", 0.311, 0.3812, 0.8838], ["O", 0.7209, 0.9463, 0.2732], ["In", 0.2462, 0.962, 0.4824], ["In", 0.4353, 0.3104, 0.622], ["O", 0.0899, 0.1714, 0.6772], ["In", 0.2542, 0.2661, 0.273], ["In", 0.9976, 0.1947, 0.839], ["O", 0.8383, 0.7986, 0.2992], ["O", 0.9237, 0.0006, 0.885], ["O", 0.5056, 0.0294, 0.767], ["O", 0.098, 0.8139, 0.5961], ["O", 0.4068, 0.1973, 0.3159], ["O", 0.6036, 0.0656, 0.3619], ["Er", 0.2445, 0.9468, 0.3194], ["In", 0.3012, 0.2097, 0.3901], ["O", 0.8437, 0.5579, 0.6611], ["O", 0.4422, 0.3736, 0.2319], ["O", 0.389, 0.8919, 0.271], ["In", 0.7764, 0.3714, 0.6085], ["O", 0.38, 0.4693, 0.7843], ["O", 0.8013, 0.4132, 0.3402], ["O", 0.6234, 0.664, 0.875], ["In", 0.9699, 0.7134, 0.5227], ["In", 0.2821, 0.3633, 0.5], ["In", 0.1169, 0.366, 0.3862], ["In", 0.6124, 0.3686, 0.2937], ["O", 0.989, 0.3613, 0.8797], ["In", 0.7767, 0.2511, 0.3925], ["In", 0.3638, 0.8512, 0.8182], ["O", 0.06, 0.9496, 0.5119], ["O", 0.1545, 0.7416, 0.4787], ["O", 0.8337, 0.153, 0.4581], ["O", 0.9855, 0.1312, 0.5717], ["In", 0.0619, 0.6298, 0.3964], ["O", 0.6998, 0.2477, 0.252], ["O", 0.0207, 0.7516, 0.3448], ["O", 0.2786, 0.4636, 0.6645], ["O", 0.5646, 0.3148, 0.8557], ["O", 0.9814, 0.4035, 0.6497], ["O", 0.2793, 0.0197, 0.4057], ["O", 0.4992, 0.7213, 0.3495], ["O", 0.2308, 0.933, 0.8057], ["O", 0.5522, 0.9261, 0.6143], ["O", 0.2771, 0.7812, 0.3684], ["In", 0.6272, 0.7156, 0.2794], ["O", 0.9947, 0.431, 0.4298], ["O", 0.5073, 0.9991, 0.8785], ["In", 0.0147, 0.7922, 0.7862], ["O", 0.7796, 0.0878, 0.8208], ["O", 0.6732, 0.2629, 0.4639], ["In", 0.0237, 0.5143, 0.8171], ["H", 0.1774, 0.8439, 0.2161], ["H", 0.145, 0.3864, 0.2144], ["H", 0.7143, 0.5254, 0.204], ["H", 0.4501, 0.467, 0.2292], ["H", 0.3238, 0.3648, 0.9215], ["H", 0.4664, 0.0211, 0.9089], ["H", 0.9142, 0.0119, 0.9232], ["H", 0.0504, 0.4053, 0.9104]]}, "structure_after_r2scan": {"lattice_angstrom": [[10.97, 0.0, 0.0], [-5.485, 9.5, 0.0], [0.0, 0.0, 24.695]], "sites_fractional": [["W", 0.0986, 0.6802, 0.0643], ["S", 0.7656, 0.3471, 0.0013], ["S", 0.7659, 0.348, 0.1284], ["W", 0.2656, 0.0142, 0.0651], ["S", 0.9318, 0.6814, 0.0009], ["S", 0.933, 0.6806, 0.1281], ["W", 0.0975, 0.1798, 0.066], ["S", 0.7656, 0.8481, 0.0017], ["S", 0.7638, 0.8452, 0.1288], ["W", 0.2654, 0.5146, 0.0643], ["S", 0.9318, 0.18, 0.0022], ["S", 0.931, 0.1808, 0.1295], ["W", 0.4327, 0.8471, 0.0639], ["S", 0.0982, 0.5133, 0.0008], ["S", 0.0999, 0.5148, 0.1283], ["W", 0.432, 0.3468, 0.0649], ["S", 0.0989, 0.0145, 0.0021], ["S", 0.0989, 0.0138, 0.1293], ["W", 0.5979, 0.6801, 0.064], ["S", 0.2623, 0.3449, 0.0026], ["S", 0.2664, 0.3486, 0.1283], ["W", 0.7651, 0.0139, 0.0658], ["S", 0.4319, 0.68, 0.9998], ["S", 0.4322, 0.6812, 0.1276], ["W", 0.5986, 0.1809, 0.0652], ["S", 0.2654, 0.8481, 0.0008], ["S", 0.2665, 0.8462, 0.1275], ["W", 0.7656, 0.5143, 0.0645], ["S", 0.4319, 0.18, 0.0013], ["S", 0.432, 0.1809, 0.129], ["W", 0.9321, 0.8474, 0.0651], ["S", 0.5984, 0.5129, 0.0008], ["S", 0.5981, 0.5146, 0.1276], ["W", 0.9326, 0.3477, 0.0651], ["S", 0.6007, 0.0155, 0.0018], ["S", 0.5973, 0.0131, 0.1289], ["In", 0.9534, 0.6847, 0.2636], ["In", 0.4252, 0.65, 0.6261], ["In", 0.4835, 0.8635, 0.3941], ["O", 0.2625, 0.6357, 0.8458], ["O", 0.9379, 0.2138, 0.3405], ["In", 0.7431, 0.8702, 0.839], ["O", 0.1088, 0.3104, 0.2433], ["O", 0.7043, 0.5598, 0.77], ["O", 0.3057, 0.368, 0.3483], ["O", 0.7791, 0.1883, 0.5661], ["O", 0.3394, 0.8513, 0.6868], ["In", 0.2239, 0.3243, 0.7333], ["In", 0.6349, 0.0587, 0.5035], ["O", 0.6319, 0.5432, 0.3355], ["In", 0.9346, 0.3308, 0.5061], ["In", 0.3155, 0.6685, 0.2939], ["In", 0.358, 0.9119, 0.6034], ["In", 0.9458, 0.3722, 0.2808], ["In", 0.4235, 0.5883, 0.855], ["O", 0.4989, 0.8328, 0.4762], ["O", 0.5383, 0.768, 0.8], ["O", 0.5786, 0.7526, 0.6843], ["O", 0.6161, 0.3693, 0.5706], ["O", 0.8045, 0.3476, 0.7794], ["In", 0.5733, 0.9449, 0.6971], ["In", 0.6687, 0.3898, 0.7231], ["O", 0.133, 0.0779, 0.3173], ["O", 0.8875, 0.6115, 0.4429], ["O", 0.8704, 0.8711, 0.6346], ["O", 0.5748, 0.4909, 0.6682], ["O", 0.7577, 0.9324, 0.5233], ["In", 0.6083, 0.0385, 0.2775], ["O", 0.1456, 0.4151, 0.5349], ["Er", 0.2865, 0.6391, 0.5073], ["O", 0.4276, 0.0187, 0.5304], ["O", 0.0326, 0.5586, 0.2367], ["O", 0.7487, 0.5305, 0.2355], ["O", 0.1477, 0.2071, 0.4425], ["O", 0.2754, 0.2555, 0.574], ["O", 0.4523, 0.589, 0.5486], ["O", 0.7698, 0.6605, 0.5432], ["In", 0.9137, 0.0077, 0.323], ["In", 0.1226, 0.3176, 0.6116], ["O", 0.6854, 0.2403, 0.6768], ["O", 0.1344, 0.8751, 0.2387], ["In", 0.5643, 0.616, 0.7412], ["O", 0.4537, 0.3491, 0.4513], ["O", 0.1773, 0.1799, 0.8015], ["O", 0.0819, 0.637, 0.7478], ["In", 0.8794, 0.2694, 0.7149], ["In", 0.7589, 0.6494, 0.626], ["Er", 0.0942, 0.6494, 0.6602], ["In", 0.793, 0.0129, 0.6022], ["O", 0.1335, 0.5098, 0.3324], ["O", 0.9445, 0.6253, 0.8468], ["Er", 0.6791, 0.4457, 0.4863], ["In", 0.3912, 0.2721, 0.8216], ["In", 0.9423, 0.9728, 0.7115], ["O", 0.0527, 0.3361, 0.7689], ["O", 0.8026, 0.0566, 0.6919], ["O", 0.0911, 0.899, 0.7066], ["In", 0.7296, 0.5328, 0.8517], ["O", 0.2683, 0.6828, 0.5951], ["O", 0.3132, 0.5171, 0.4426], ["Er", 0.1097, 0.0111, 0.6038], ["O", 0.6512, 0.6262, 0.4417], ["O", 0.4365, 0.6137, 0.244], ["O", 0.4366, 0.2422, 0.7408], ["In", 0.478, 0.5338, 0.3904], ["O", 0.8789, 0.9137, 0.4016], ["In", 0.6579, 0.166, 0.8237], ["In", 0.9526, 0.0321, 0.4741], ["In", 0.8267, 0.7054, 0.3809], ["O", 0.8791, 0.8588, 0.7821], ["In", 0.6312, 0.7303, 0.505], ["O", 0.3345, 0.085, 0.6383], ["In", 0.3165, 0.02, 0.7235], ["O", 0.901, 0.4881, 0.5402], ["O", 0.3678, 0.3875, 0.8884], ["O", 0.7293, 0.9441, 0.2742], ["In", 0.2561, 0.9529, 0.4813], ["In", 0.4483, 0.3018, 0.6206], ["O", 0.1045, 0.163, 0.6769], ["In", 0.2627, 0.2581, 0.2732], ["In", 0.008, 0.1859, 0.8374], ["O", 0.8438, 0.7894, 0.2947], ["O", 0.9329, 0.9987, 0.8867], ["O", 0.5199, 0.0227, 0.7639], ["O", 0.1089, 0.8056, 0.5961], ["O", 0.4202, 0.189, 0.316], ["O", 0.6122, 0.0586, 0.3639], ["Er", 0.2517, 0.9403, 0.3194], ["In", 0.3183, 0.2048, 0.3902], ["O", 0.8576, 0.5505, 0.6607], ["O", 0.4483, 0.3655, 0.2319], ["O", 0.3963, 0.8888, 0.2715], ["In", 0.7888, 0.3631, 0.6072], ["O", 0.3949, 0.4619, 0.7841], ["O", 0.8147, 0.4091, 0.3414], ["O", 0.6441, 0.6613, 0.8748], ["In", 0.9806, 0.705, 0.5214], ["In", 0.2967, 0.3574, 0.4999], ["In", 0.1273, 0.356, 0.3872], ["In", 0.6241, 0.3623, 0.2935], ["O", 0.0015, 0.3544, 0.8775], ["In", 0.7882, 0.2444, 0.3929], ["In", 0.3779, 0.8408, 0.8136], ["O", 0.0715, 0.9415, 0.5124], ["O", 0.1662, 0.7329, 0.4784], ["O", 0.845, 0.1446, 0.4579], ["O", 0.999, 0.122, 0.5712], ["In", 0.0675, 0.6196, 0.3952], ["O", 0.7163, 0.2436, 0.2525], ["O", 0.0292, 0.7475, 0.3445], ["O", 0.2923, 0.456, 0.6644], ["O", 0.5866, 0.3098, 0.8537], ["O", 0.9959, 0.3983, 0.6484], ["O", 0.2927, 0.0131, 0.4051], ["O", 0.5031, 0.7153, 0.349], ["O", 0.2457, 0.9242, 0.803], ["O", 0.5629, 0.9181, 0.6111], ["O", 0.2803, 0.7746, 0.3669], ["In", 0.6313, 0.717, 0.2801], ["O", 0.0067, 0.4236, 0.4305], ["O", 0.5199, 0.9876, 0.8743], ["In", 0.0303, 0.7844, 0.7833], ["O", 0.7924, 0.0794, 0.8172], ["O", 0.6862, 0.2582, 0.4647], ["In", 0.0404, 0.5071, 0.8142], ["H", 0.1914, 0.8489, 0.2172], ["H", 0.1608, 0.3893, 0.2191], ["H", 0.7663, 0.4799, 0.2073], ["H", 0.4559, 0.4588, 0.2292], ["H", 0.4151, 0.3904, 0.9217], ["H", 0.4774, 0.0051, 0.9053], ["H", 0.9185, 0.0115, 0.9243], ["H", 0.0507, 0.3965, 0.9108]]}, "definitions": "The barrier for holes is the channel's valence edge less the insulator's, and that for electrons is the insulator's conduction edge less the channel's. By our own rule, the glass's valence edge passes over one filled level for every 20 anions, which in oxides usually puts it 0.2 to 0.7 eV under the highest, and with nitrogen can put it further. Its conduction edge passes over up to as many empty levels that are spread over fewer than ten atoms.", "run_times": ["r²SCAN and HSE06 on the channel in our DFT code, 2 runs (3 to 12 atoms): 22 to 28 s each on 16 vCPUs (AMD EPYC, Intel Xeon).", "melt, quench and vibrations of the glass with PET-MAD, 6 runs (115 atoms): 1,859 to 2,438 s each on 4 vCPUs (AMD EPYC).", "r²SCAN relaxation of the glass in our DFT code, 6 runs (115 atoms): 182 to 419 s each on 16 vCPUs (AMD EPYC).", "levels of the glass in our DFT code, once with HSE06 and twice with dielectric-dependent PBE0, 6 runs (115 atoms): 327 to 996 s each on 16 vCPUs (AMD EPYC, Intel Xeon).", "melt and quench of the film with PET-MAD, 16 runs (137 atoms): 881 to 2,602 s each on 4 vCPUs (AMD EPYC, Intel Xeon).", "relaxation of the sheet on the film with PET-MAD and D3, 16 runs (173 atoms): 223 to 581 s each on 4 vCPUs (AMD EPYC, Intel Xeon).", "r²SCAN+rVV10 relaxation of the stack in our DFT code, 16 runs (173 atoms): 62 to 186 s each on 16 vCPUs (AMD EPYC, Intel Xeon)."]}